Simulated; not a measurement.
{"material": "amorphous Ta₀.₉Zr₀.₁O₂.₄₅ on 4H-SiC", "family": "amorphous insulators on GaN and silicon carbide", "design": {"channel": "4H-SiC", "host": "Ta", "guest": "Zr", "share": 0.1, "nitrogen": 0}, "what": "one cell of amorphous Ta₀.₉Zr₀.₁O₂.₄₅", "formula": "Ta26Zr3O71", "method": "Quenched from the melt with the learned potential PET-MAD, which also gave the vibrations, and relaxed with its cell in r²SCAN (our DFT code). The gap with vibrations is from one snapshot, so its difference from the gap at rest is noisy. A gap is at Γ. It passes over one filled level for every 20 anions, and up to as many empty ones that are spread over fewer than ten atoms. The optical permittivity is from r²SCAN in VASP.", "check_against_measurements": {"summary": "Barriers for holes were compared with 18 photoemission values from three groups, mostly of simple oxides on GaN. A change of insulator within one group's values was 0.63 eV off, against 1.03 eV for predicting no change, but among the metal oxides alone it was hardly better than predicting no change. Barriers for electrons failed the same check (1.6 eV off, no better than no change), and oxynitrides, the interface's own dipole and the other properties are unchecked.", "properties": {"barrier for holes": {"bar": "missed, with an error in a change of 0.63 eV, where 0.5 was allowed and predicting no change gives 1.03", "least_change_taken_as_resolved": "0.65 eV"}}, "failed": {"barrier for electrons": "an error in a change of 1.63 eV, against a bar of 0.50 and 1.60 for predicting no change"}}, "caveats": ["The hybrid's gaps of these glasses can miss those of real films by about 2 eV either way. Silica's is 9.9 eV against a measured 8.9 (Afanas'ev and Stesmans, 2000), and MgO's barriers on GaN are 2.3 eV for holes and 0.1 for electrons, against a measured 1.2 and 2.8 (Supardan and colleagues, 2019)."], "caution": "Some of these results are doubtful; see the notes after them.", "quench_ps": 13.8, "partly_crystallised": false, "density_g_cm3": 6.605, "optical_permittivity_zz": 4.002, "gap_ev": {"r2scan": 3.973, "hse06": 5.025, "dielectric_dependent_pbe0": 5.79, "dielectric_dependent_pbe0_with_vibrations": 5.61}, "cations": {"Ta": {"anions_around": 5.5, "median_bond_angstrom": 1.936}, "Zr": {"anions_around": 6.333, "median_bond_angstrom": 2.117}}, "largest_force_left_ev_angstrom": 0.018, "structure_from_learned_potential": {"lattice_angstrom": [[11.51, 0.0, 0.0], [0.0, 11.51, 0.0], [0.0, 0.0, 11.51]], "sites_fractional": [["Ta", 0.77, 0.4723, 0.4571], ["Ta", 0.5669, 0.756, 0.1708], ["Ta", 0.9656, 0.473, 0.2435], ["Zr", 0.3244, 0.5837, 0.0668], ["Zr", 0.3189, 0.6734, 0.5821], ["O", 0.6428, 0.4382, 0.3336], ["O", 0.9726, 0.9587, 0.5265], ["Ta", 0.3282, 0.9227, 0.3154], ["O", 0.9687, 0.2613, 0.0169], ["O", 0.5964, 0.6711, 0.838], ["O", 0.2765, 0.9636, 0.1512], ["O", 0.6003, 0.393, 0.8378], ["O", 0.1728, 0.6894, 0.4815], ["Ta", 0.7224, 0.3299, 0.2162], ["O", 0.6757, 0.5998, 0.5123], ["O", 0.8307, 0.4297, 0.1316], ["O", 0.0941, 0.8932, 0.9477], ["O", 0.0906, 0.5501, 0.6835], ["O", 0.766, 0.5263, 0.7185], ["O", 0.618, 0.3789, 0.0969], ["O", 0.8219, 0.3733, 0.8933], ["O", 0.929, 0.913, 0.7556], ["Ta", 0.1484, 0.6729, 0.3232], ["O", 0.0002, 0.7028, 0.2609], ["Ta", 0.2901, 0.1755, 0.8178], ["O", 0.4664, 0.9794, 0.626], ["Ta", 0.9833, 0.1722, 0.1568], ["Ta", 0.6175, 0.6425, 0.6632], ["O", 0.93, 0.901, 0.3022], ["O", 0.4028, 0.0557, 0.3673], ["O", 0.8452, 0.371, 0.3419], ["O", 0.1612, 0.8587, 0.3119], ["O", 0.936, 0.6103, 0.8518], ["O", 0.7359, 0.994, 0.5967], ["O", 0.4877, 0.7231, 0.6214], ["Zr", 0.6014, 0.5043, 0.9797], ["Ta", 0.856, 0.8756, 0.6152], ["O", 0.8936, 0.2928, 0.7105], ["O", 0.8109, 0.8562, 0.9421], ["O", 0.5281, 0.4959, 0.6641], ["Ta", 0.6056, 0.0688, 0.6521], ["O", 0.378, 0.2368, 0.2374], ["O", 0.4516, 0.3537, 0.4246], ["O", 0.4244, 0.4892, 0.923], ["O", 0.9451, 0.7292, 0.6196], ["Ta", 0.1752, 0.4977, 0.8145], ["Ta", 0.6611, 0.8252, 0.8734], ["Ta", 0.4359, 0.4155, 0.7737], ["O", 0.43, 0.2487, 0.7463], ["O", 0.715, 0.3607, 0.5665], ["Ta", 0.2514, 0.9113, 0.9996], ["O", 0.3558, 0.8375, 0.4547], ["O", 0.668, 0.1976, 0.7343], ["Ta", 0.8465, 0.7576, 0.3153], ["O", 0.1557, 0.1727, 0.1161], ["O", 0.2675, 0.0903, 0.6766], ["O", 0.4609, 0.8587, 0.2366], ["O", 0.8216, 0.2, 0.1862], ["O", 0.4051, 0.4847, 0.2113], ["Ta", 0.31, 0.9564, 0.5878], ["Ta", 0.9721, 0.2525, 0.8555], ["O", 0.5885, 0.8367, 0.0177], ["O", 0.6153, 0.2098, 0.2812], ["O", 0.2647, 0.3571, 0.8069], ["O", 0.3092, 0.02, 0.8928], ["O", 0.5563, 0.6506, 0.2961], ["Ta", 0.9401, 0.9546, 0.9227], ["O", 0.2071, 0.0058, 0.4595], ["Ta", 0.2825, 0.2698, 0.1105], ["O", 0.6134, 0.9587, 0.7992], ["O", 0.1237, 0.1897, 0.8326], ["O", 0.0326, 0.1119, 0.3117], ["O", 0.0261, 0.3277, 0.2236], ["O", 0.3781, 0.5803, 0.4486], ["O", 0.9002, 0.1026, 0.8639], ["O", 0.2627, 0.8287, 0.668], ["O", 0.5605, 0.1529, 0.5163], ["O", 0.3248, 0.7734, 0.9989], ["O", 0.3165, 0.5427, 0.7116], ["Ta", 0.4797, 0.5075, 0.3458], ["Ta", 0.8937, 0.505, 0.9739], ["Ta", 0.9296, 0.5873, 0.6833], ["O", 0.265, 0.671, 0.2098], ["O", 0.7266, 0.7849, 0.2068], ["O", 0.9085, 0.4995, 0.5424], ["O", 0.3525, 0.2223, 0.9736], ["O", 0.8024, 0.7994, 0.4624], ["O", 0.0431, 0.4138, 0.8717], ["O", 0.1029, 0.5144, 0.3293], ["Ta", 0.053, 0.9731, 0.3856], ["Ta", 0.4853, 0.2051, 0.3719], ["O", 0.7302, 0.7754, 0.7005], ["Ta", 0.7386, 0.3491, 0.7313], ["O", 0.0045, 0.5394, 0.0929], ["O", 0.2415, 0.4223, 0.0789], ["O", 0.7549, 0.5882, 0.9943], ["O", 0.5078, 0.6312, 0.0744], ["O", 0.9543, 0.028, 0.0731], ["O", 0.8413, 0.5857, 0.3323], ["O", 0.2035, 0.5984, 0.9313]]}, "structure_after_r2scan": {"lattice_angstrom": [[11.685, -0.005, -0.14], [-0.005, 11.525, 0.048], [-0.14, 0.048, 11.417]], "sites_fractional": [["Ta", 0.7688, 0.4716, 0.4587], ["Ta", 0.5638, 0.7585, 0.1692], ["Ta", 0.964, 0.4721, 0.2499], ["Zr", 0.3242, 0.5851, 0.0663], ["Zr", 0.3252, 0.6769, 0.5798], ["O", 0.6441, 0.4382, 0.332], ["O", 0.974, 0.9521, 0.525], ["Ta", 0.328, 0.9232, 0.3152], ["O", 0.9656, 0.2632, 0.0165], ["O", 0.6014, 0.6676, 0.8379], ["O", 0.2736, 0.9671, 0.1513], ["O", 0.6002, 0.3951, 0.8375], ["O", 0.1765, 0.6882, 0.4827], ["Ta", 0.7213, 0.33, 0.2161], ["O", 0.6716, 0.5974, 0.5085], ["O", 0.8313, 0.4297, 0.1351], ["O", 0.0939, 0.8963, 0.9502], ["O", 0.087, 0.5522, 0.6857], ["O", 0.7646, 0.5259, 0.717], ["O", 0.6213, 0.3848, 0.0942], ["O", 0.8227, 0.3751, 0.8934], ["O", 0.9267, 0.9124, 0.7559], ["Ta", 0.1468, 0.6699, 0.3233], ["O", 0.9985, 0.6991, 0.2642], ["Ta", 0.2902, 0.1768, 0.8167], ["O", 0.4669, 0.9848, 0.6285], ["Ta", 0.98, 0.1749, 0.1594], ["Ta", 0.6197, 0.6425, 0.6607], ["O", 0.9323, 0.8958, 0.3001], ["O", 0.4014, 0.0559, 0.369], ["O", 0.8427, 0.3702, 0.3453], ["O", 0.1636, 0.8555, 0.3119], ["O", 0.932, 0.6084, 0.8548], ["O", 0.7372, 0.9933, 0.5949], ["O", 0.4926, 0.7268, 0.6204], ["Zr", 0.6008, 0.5117, 0.9757], ["Ta", 0.856, 0.8753, 0.6138], ["O", 0.8895, 0.2945, 0.7123], ["O", 0.8137, 0.8554, 0.9437], ["O", 0.5258, 0.4995, 0.663], ["Ta", 0.6095, 0.0675, 0.6513], ["O", 0.3744, 0.2379, 0.2387], ["O", 0.4578, 0.3532, 0.4244], ["O", 0.4247, 0.4878, 0.9204], ["O", 0.9401, 0.7267, 0.62], ["Ta", 0.1777, 0.4972, 0.8125], ["Ta", 0.6666, 0.8232, 0.8727], ["Ta", 0.4348, 0.4167, 0.7712], ["O", 0.4292, 0.2486, 0.7494], ["O", 0.7108, 0.3609, 0.5675], ["Ta", 0.2509, 0.9125, 0.9989], ["O", 0.3575, 0.8374, 0.4563], ["O", 0.6673, 0.197, 0.7352], ["Ta", 0.8445, 0.7565, 0.3134], ["O", 0.1503, 0.1771, 0.1191], ["O", 0.2662, 0.0905, 0.6754], ["O", 0.4569, 0.858, 0.2351], ["O", 0.8206, 0.201, 0.1876], ["O", 0.4082, 0.4852, 0.2106], ["Ta", 0.3128, 0.9583, 0.5884], ["Ta", 0.9773, 0.255, 0.854], ["O", 0.5908, 0.8344, 0.014], ["O", 0.6115, 0.2116, 0.2763], ["O", 0.2656, 0.3567, 0.8001], ["O", 0.3092, 0.0201, 0.8923], ["O", 0.5573, 0.6502, 0.2935], ["Ta", 0.9411, 0.9556, 0.9252], ["O", 0.2082, 0.0043, 0.4584], ["Ta", 0.2776, 0.2703, 0.1108], ["O", 0.6202, 0.9574, 0.798], ["O", 0.1258, 0.192, 0.8323], ["O", 0.0321, 0.1065, 0.3122], ["O", 0.0223, 0.3261, 0.2317], ["O", 0.3827, 0.5829, 0.4454], ["O", 0.9083, 0.1029, 0.8612], ["O", 0.2702, 0.8293, 0.6692], ["O", 0.565, 0.1502, 0.5127], ["O", 0.3246, 0.7753, 0.0033], ["O", 0.3159, 0.5433, 0.7083], ["Ta", 0.483, 0.5081, 0.3467], ["Ta", 0.8908, 0.5036, 0.9785], ["Ta", 0.9276, 0.5853, 0.6862], ["O", 0.2571, 0.6636, 0.2069], ["O", 0.7222, 0.7867, 0.2066], ["O", 0.907, 0.4961, 0.545], ["O", 0.347, 0.2205, 0.9764], ["O", 0.8002, 0.8001, 0.4585], ["O", 0.0481, 0.4135, 0.8706], ["O", 0.1019, 0.5118, 0.3362], ["Ta", 0.0547, 0.9673, 0.385], ["Ta", 0.4865, 0.2053, 0.3691], ["O", 0.7309, 0.7743, 0.6994], ["Ta", 0.736, 0.3492, 0.7337], ["O", 0.0047, 0.5351, 0.0978], ["O", 0.2417, 0.4235, 0.0752], ["O", 0.7561, 0.5889, 0.9987], ["O", 0.5058, 0.6332, 0.0717], ["O", 0.9517, 0.0306, 0.0749], ["O", 0.84, 0.5856, 0.3336], ["O", 0.2057, 0.6008, 0.9279]]}, "notes_on_the_results": {"known_limit": "Against 12 measured cases on GaN and SiC, ten of this method's conduction edges were within about 0.8 eV, as often high as low. MgO's was about 3 eV too low, and that of an oxide of Al and Ti 1.5 eV too high. So a change in the barrier for electrons between insulators was no better than predicting none. "}, "run_times": ["r²SCAN and HSE06 on the channel's crystal in our DFT code (8 atoms): 8 s on 16 vCPUs (Intel Xeon).", "melt, quench and vibrations of the glass with PET-MAD, 6 runs (100 atoms): 765 to 1,054 s each on 4 vCPUs (Intel Xeon).", "r²SCAN relaxation of the glass in our DFT code, 6 runs (100 atoms): 142 to 385 s each on 16 vCPUs (AMD EPYC, Intel Xeon).", "levels of the glass in our DFT code, once with HSE06 and twice with dielectric-dependent PBE0, 6 runs (100 atoms): 244 to 753 s each on 16 vCPUs (AMD EPYC, Intel Xeon).", "melt and quench of the insulator on the channel with PET-MAD, 10 runs (273 atoms): 821 to 1,779 s each on 16 vCPUs (AMD EPYC, Intel Xeon).", "r²SCAN relaxation of the stack in our DFT code, 10 runs (369 atoms): 221 to 533 s each on 16 vCPUs (AMD EPYC, Intel Xeon)."]}